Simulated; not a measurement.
{"formula": "Co21Ga2B6", "space_group": "Fm-3m", "property": "shifts of the vibrations at Γ with pressure", "method": {"name": "harmonic modes at Γ, from force constants by displacements in r²SCAN, in cells with 2% less and more volume, with the shape and atoms relaxed, in the same magnetic order", "program": "The DFT code, with our own scripts for the modes and their slopes", "known_error": "In our only test on a metal, Sb, the slope was nearly twice the measured one, while in 14 insulators without moments, half of 62 measured slopes, all under 10 cm⁻¹ per GPa, were met within 0.4."}, "notes": ["A Grüneisen parameter is −d ln ν/d ln V, and a slope is that times the frequency over the bulk modulus, both at zero pressure and 0 K.", "In our tests, two codes' Grüneisen parameters differed by up to 0.15 for lines above 170 cm⁻¹, and mostly by up to 0.4 for those from 90 to 150, and none under 90 was compared. For a line near 90 cm⁻¹ that pressure softens fast, they were −5.9 and −4.4.", "The k-points can move a metal's low modes far: in our tests a denser mesh raised one by half in one metal, and made a large imaginary one real in another.", "The remaining notes are on the crystal's structure and ground state.", "r²SCAN puts the magnetic metals Cr, Fe and Co too low in energy beside many of their compounds, so one that has been made can seem unstable, most of all where that element is among its competing phases.", "r²SCAN can give a metal moments that are too large, or that the real one lacks, and can choose the wrong order."], "caution": "Some of these results are doubtful; see the notes after them.", "structure": {"cell": {"a": 10.395}, "sites": [["Co", "4a", 0, 0, 0], ["Co", "32f", 0.3818, 0.3818, 0.3818], ["Co", "48h", 0, 0.1703, 0.1703], ["Ga", "8c", 0.25, 0.25, 0.25], ["B", "24e", 0.2779, 0, 0]], "relaxed_in": "r²SCAN", "starting_structure": "a calculated one from the Materials Project"}, "values": {"highest_mode_slope_cm-1_per_GPa": 4.5, "highest_mode_gruneisen_parameter": 1.85, "least_gruneisen_parameter_of_modes_from_50_cm-1": 0.85, "modes": [{"frequency_cm-1": 91, "symmetry": "T2g", "allowed_in": "Raman", "gruneisen_parameter": 3.0, "slope_cm-1_per_GPa": 1.1, "kinetic_energy_and_motion": "Ga 58%, Co 42%"}, {"frequency_cm-1": 106, "symmetry": "T1u", "allowed_in": "infrared", "gruneisen_parameter": 2.9, "slope_cm-1_per_GPa": 1.3, "kinetic_energy_and_motion": "Co 79%, Ga 20%"}, {"frequency_cm-1": 120, "symmetry": "T1g", "allowed_in": "neither Raman nor infrared", "gruneisen_parameter": 3.7, "slope_cm-1_per_GPa": 1.9, "kinetic_energy_and_motion": "Co 99%"}, {"frequency_cm-1": 131, "symmetry": "Eu", "allowed_in": "neither Raman nor infrared", "gruneisen_parameter": 2.2, "slope_cm-1_per_GPa": 1.2, "kinetic_energy_and_motion": "Co 100%"}, {"frequency_cm-1": 140, "symmetry": "T1u", "allowed_in": "infrared", "gruneisen_parameter": 2.5, "slope_cm-1_per_GPa": 1.5, "kinetic_energy_and_motion": "Co 52%, Ga 45%"}, {"frequency_cm-1": 172, "symmetry": "T2u", "allowed_in": "neither Raman nor infrared", "gruneisen_parameter": 1.97, "slope_cm-1_per_GPa": 1.4, "kinetic_energy_and_motion": "Co 100%"}, {"frequency_cm-1": 172, "symmetry": "T1u", "allowed_in": "infrared", "gruneisen_parameter": 6.04, "slope_cm-1_per_GPa": 4.4, "kinetic_energy_and_motion": "Co 96%"}, {"frequency_cm-1": 183, "symmetry": "A2u", "allowed_in": "neither Raman nor infrared", "gruneisen_parameter": 2.0, "slope_cm-1_per_GPa": 1.6, "kinetic_energy_and_motion": "Co 100%"}, {"frequency_cm-1": 184, "symmetry": "T2g", "allowed_in": "Raman", "gruneisen_parameter": 2.32, "slope_cm-1_per_GPa": 1.8, "kinetic_energy_and_motion": "Co 97%"}, {"frequency_cm-1": 185, "symmetry": "Eg", "allowed_in": "Raman", "gruneisen_parameter": 0.85, "slope_cm-1_per_GPa": 0.7, "kinetic_energy_and_motion": "Co 91%"}, {"frequency_cm-1": 185, "symmetry": "T1g", "allowed_in": "neither Raman nor infrared", "gruneisen_parameter": 2.08, "slope_cm-1_per_GPa": 1.6, "kinetic_energy_and_motion": "Co 93%"}, {"frequency_cm-1": 209, "symmetry": "T1g", "allowed_in": "neither Raman nor infrared", "gruneisen_parameter": 2.15, "slope_cm-1_per_GPa": 1.9, "kinetic_energy_and_motion": "Co 98%"}, {"frequency_cm-1": 214, "symmetry": "A2g", "allowed_in": "neither Raman nor infrared", "gruneisen_parameter": 2.5, "slope_cm-1_per_GPa": 2.3, "kinetic_energy_and_motion": "Co 100%"}, {"frequency_cm-1": 216, "symmetry": "T2u", "allowed_in": "neither Raman nor infrared", "gruneisen_parameter": 2.22, "slope_cm-1_per_GPa": 2.0, "kinetic_energy_and_motion": "Co 99%"}, {"frequency_cm-1": 217, "symmetry": "A1g", "allowed_in": "Raman", "gruneisen_parameter": 4.64, "slope_cm-1_per_GPa": 4.3, "kinetic_energy_and_motion": "Co 92%"}, {"frequency_cm-1": 227, "symmetry": "A2u", "allowed_in": "neither Raman nor infrared", "gruneisen_parameter": 3.42, "slope_cm-1_per_GPa": 3.3, "kinetic_energy_and_motion": "Co 100%"}, {"frequency_cm-1": 230, "symmetry": "Eu", "allowed_in": "neither Raman nor infrared", "gruneisen_parameter": 2.37, "slope_cm-1_per_GPa": 2.3, "kinetic_energy_and_motion": "Co 100%"}, {"frequency_cm-1": 236, "symmetry": "T1u", "allowed_in": "infrared", "gruneisen_parameter": 2.82, "slope_cm-1_per_GPa": 2.8, "kinetic_energy_and_motion": "Co 95%"}, {"frequency_cm-1": 239, "symmetry": "T2g", "allowed_in": "Raman", "gruneisen_parameter": 2.34, "slope_cm-1_per_GPa": 2.4, "kinetic_energy_and_motion": "Co 78%, Ga 21%"}, {"frequency_cm-1": 260, "symmetry": "T2g", "allowed_in": "Raman", "gruneisen_parameter": 2.29, "slope_cm-1_per_GPa": 2.5, "kinetic_energy_and_motion": "Co 85%"}, {"frequency_cm-1": 262, "symmetry": "Eg", "allowed_in": "Raman", "gruneisen_parameter": 1.74, "slope_cm-1_per_GPa": 1.9, "kinetic_energy_and_motion": "Co 97%"}, {"frequency_cm-1": 265, "symmetry": "T2u", "allowed_in": "neither Raman nor infrared", "gruneisen_parameter": 1.86, "slope_cm-1_per_GPa": 2.1, "kinetic_energy_and_motion": "Co 92%"}, {"frequency_cm-1": 268, "symmetry": "T1u", "allowed_in": "infrared", "gruneisen_parameter": 2.01, "slope_cm-1_per_GPa": 2.3, "kinetic_energy_and_motion": "Co 85%"}, {"frequency_cm-1": 275, "symmetry": "T2g", "allowed_in": "Raman", "gruneisen_parameter": 2.06, "slope_cm-1_per_GPa": 2.4, "kinetic_energy_and_motion": "Co 93%"}, {"frequency_cm-1": 282, "symmetry": "A1g", "allowed_in": "Raman", "gruneisen_parameter": 2.0, "slope_cm-1_per_GPa": 2.4, "kinetic_energy_and_motion": "Co 100%"}, {"frequency_cm-1": 298, "symmetry": "T1u", "allowed_in": "infrared", "gruneisen_parameter": 1.86, "slope_cm-1_per_GPa": 2.4, "kinetic_energy_and_motion": "Co 91%"}, {"frequency_cm-1": 309, "symmetry": "Eg", "allowed_in": "Raman", "gruneisen_parameter": 1.94, "slope_cm-1_per_GPa": 2.5, "kinetic_energy_and_motion": "Co 99%"}, {"frequency_cm-1": 445, "symmetry": "T1u", "allowed_in": "infrared", "gruneisen_parameter": 3.99, "slope_cm-1_per_GPa": 7.5, "kinetic_energy_and_motion": "B 94%; stretches Co–B"}, {"frequency_cm-1": 484, "symmetry": "A1g", "allowed_in": "Raman", "gruneisen_parameter": 2.37, "slope_cm-1_per_GPa": 4.9, "kinetic_energy_and_motion": "B 92%; stretches Co–B"}, {"frequency_cm-1": 495, "symmetry": "Eg", "allowed_in": "Raman", "gruneisen_parameter": 1.94, "slope_cm-1_per_GPa": 4.1, "kinetic_energy_and_motion": "B 87%; stretches Co–B"}, {"frequency_cm-1": 530, "symmetry": "T2g", "allowed_in": "Raman", "gruneisen_parameter": 2.52, "slope_cm-1_per_GPa": 5.6, "kinetic_energy_and_motion": "B 96%; stretches Co–B"}, {"frequency_cm-1": 557, "symmetry": "T1u", "allowed_in": "infrared", "gruneisen_parameter": 1.94, "slope_cm-1_per_GPa": 4.6, "kinetic_energy_and_motion": "B 90%; stretches Co–B"}, {"frequency_cm-1": 569, "symmetry": "T1g", "allowed_in": "neither Raman nor infrared", "gruneisen_parameter": 1.73, "slope_cm-1_per_GPa": 4.2, "kinetic_energy_and_motion": "B 90%; stretches Co–B"}, {"frequency_cm-1": 577, "symmetry": "T2u", "allowed_in": "neither Raman nor infrared", "gruneisen_parameter": 1.85, "slope_cm-1_per_GPa": 4.5, "kinetic_energy_and_motion": "B 91%; stretches Co–B"}], "bulk_modulus_GPa": 236}, "ground_state": {"method": "r²SCAN", "program": "dft", "energy_above_hull_meV_per_atom": 33, "magnetic_order": "ferromagnetic"}, "notes_on_the_results": {"notes": ["If it's really a metal, free electrons largely hide the infrared lines.", "A separate calculation of its harmonic spectrum, by frozen waves, found no imaginary mode at its own wavevectors."]}, "run_times": {"this_property": ["r²SCAN relaxation in a fixed cell, 3 runs (29 atoms, 7×7×7 k-mesh, spin-polarised): from 50 s (3 steps) to 79 s (4 steps) on 16 vCPUs (AMD EPYC), summing to 3.0 min.", "r²SCAN finite-difference Γ-point phonons with their ground state, 3 runs (29 atoms, 7×7×7 k-mesh, spin-polarised): 37 to 47 min each on 16 vCPUs (AMD EPYC), summing to 2.0 h.", "Together these used 33 vCPU-hours."]}}